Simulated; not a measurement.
{"formula": "Mo5Cr3", "space_group": "Cmmm", "property": "relaxed structure and formation energy", "method": {"name": "r²SCAN", "program": "dft", "known_error": "On magnetic metals in our tests, it missed measured formation enthalpies by 0.08 eV per atom and volumes by 2% on average. Its competing phases and elements may have used any of our builds. Put on one zero, their energies agreed within 0.13 meV per atom in nine of ten, but about one magnetic run in fifty ended in another state."}, "notes": ["A learned potential took the relaxation's first steps, and DFT finished it. No distortion of lower symmetry was looked for, except any that an order of spins or orbitals brings, so the crystal may be unstable against one.", "The hull is built from a list of measured and predicted phases of these elements, in the same method. Most of those were relaxed by a learned potential and then loosely by DFT, which in a few left the potential's cell as it was.", "In our tests the cohesive energies of 22 transition metals missed by 0.4 eV per atom on average, and a compound carries its elements' errors in proportion.", "The states at the Fermi level are averaged over about 0.1 eV.", "A label such as Mo1 counts that element's sites, in the structure's order.", "The formation energy is relative to bcc Mo and antiferromagnetic bcc Cr.", "Our list of phases has no other structure of this formula, so none was compared.", "r²SCAN puts the magnetic metals Cr, Fe and Co too low in energy beside many of their compounds, so one that has been made can seem unstable, most of all where that element is among its competing phases. In our tests, the formation energies of CoSb, Co₂P, Zr₂Co, HfCo₂, FeGe, FeSi and Cr₃Si lay about 0.1 to 0.2 eV per atom above measured ones, but those of Pt's alloys with Cr or Fe (CrPt₃, FePt, FePt₃ and Fe₃Pt) lay about as far below.", "r²SCAN can give a metal moments that are too large, or that the real one lacks, and can choose the wrong order."], "structure": {"cell": {"a": 6.113, "b": 8.643, "c": 4.314}, "sites": [["Mo", "2a", 0, 0, 0], ["Mo", "4e", 0.25, 0.25, 0], ["Mo", "4h", 0.2545, 0, 0.5], ["Cr", "2b", 0.5, 0, 0], ["Cr", "4j", 0, 0.253, 0.5]], "relaxed_in": "r²SCAN", "before_relaxation": {"source": "a calculated one from the Alexandria database", "space_group": "Cmmm", "cell": {"a": 6.131, "b": 8.651, "c": 4.331}, "sites": [["Mo", "2a", 0, 0, 0], ["Mo", "4e", 0.25, 0.25, 0], ["Mo", "4h", 0.2558, 0, 0.5], ["Cr", "2b", 0.5, 0, 0], ["Cr", "4j", 0, 0.2525, 0.5]]}}, "values": {"formation_energy_eV_per_atom": 0.157, "energy_above_hull_meV_per_atom": 157, "cohesive_energy_eV_per_atom": 4.67, "band_gap_eV": 0.0, "states_at_fermi_level_per_eV_per_atom": 0.53, "unenhanced_sommerfeld_coefficient_mJ_per_K2_per_mol_of_atoms": 1.25, "density_g_per_cm3": 9.26, "volume_Å3_per_atom": 14.25, "magnetic_order": "ferrimagnetic", "kind_of_order_is_decided_in_this_method": true, "net_moment_μB_per_formula_unit": 0.79, "dimensions_of_bonding": 3, "is_polar": false, "nearest_neighbours_Å": {"Mo–Cr": 2.61, "Mo–Mo": 2.65}, "neighbours": {"Mo1": "8 Mo (4 at 2.65 and 4 at 2.66 Å) and 6 Cr (2 at 3.06 and 4 at 3.07 Å)", "Mo2": "6 Cr (4 at 2.64 and 2 at 2.65 Å) and 8 Mo (2 at 2.65, 4 at 3.05 and 2 at 3.06 Å)", "Mo3": "6 Cr (2 at 2.61, 2 at 2.63 and 2 at 2.68 Å) and 8 Mo (2 at 2.66 and 6 at 3.00 to 3.11 Å)", "Cr1": "10 Mo (4 at 2.63, 4 at 2.65 and 2 at 3.06 Å) and 4 Cr at 3.03 Å", "Cr2": "10 Mo (8 at 2.61 to 2.68 and 2 at 3.07 Å) and 4 Cr (2 at 3.03 and 2 at 3.06 Å)"}, "lowest_mixture_of_other_formulas": [{"formula": "Mo", "share_of_atoms": 0.625}, {"formula": "Cr", "share_of_atoms": 0.375}], "energy_above_that_mixture_meV_per_atom": 157}, "run_times": {"relaxation_and_ground_state": ["The learned potential PET-OMat, first guess at the structure, which DFT may not use (8 atoms): 7 s on 4 vCPUs (AMD EPYC).", "r²SCAN single point, 2 runs (8 atoms, spin-polarised): 17 s (90 k-points) and 37 s (240 k-points, light settings) on 4 vCPUs (AMD EPYC).", "r²SCAN relaxation, 3 runs (8 atoms, spin-polarised): from 15 s (360 k-points, 6 steps) to 20 s (768 k-points, 5 steps) on 16 vCPUs (AMD EPYC), summing to 51 s.", "r²SCAN single point, 39 runs (light settings): from 10 s (8 atoms, 256 k-points) to 58 s (16 atoms, 128 k-points, spin-polarised) on 4 vCPUs (AMD EPYC), summing to 17 min.", "r²SCAN single point, 10 runs (spin-polarised): from 10 s (8 atoms, 768 k-points) to 22 s (16 atoms, 144 k-points, light settings) on 16 vCPUs (AMD EPYC), summing to 2.6 min.", "r²SCAN single point with band energies (8 atoms, 768 k-points, bands at 346 k-points, spin-polarised): 16 s on 16 vCPUs (AMD EPYC).", "Together these used 2.2 vCPU-hours."]}}